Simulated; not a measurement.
{"formula": "TiSb3(PO4)6", "space_group": "R3", "property": "Mössbauer parameters", "of": {"nucleus": "121Sb"}, "method": {"name": "r²SCAN", "program": "dft", "known_error": "In our tests its isomer shifts missed 16 measured ones by 0.5 mm/s on average, and its quadrupole couplings missed 83 measured ones of various elements, three of them Sb's, by 10% in the median."}, "notes": ["Those differ slightly, which adds to the error of any difference between the runs, and can by itself fail a check.", "The parameters are for atoms at rest. Velocities are for the γ ray of 37.13 keV. They are calculated without the U, on the structure and in the magnetic order that r²SCAN+U gave. The coupling is eQVzz, for the ground level's tabulated quadrupole moment Q of −543 mb (Stone, IAEA, INDC(NDS)-0833, 2021). A site's number counts its element's sites in the structure's order.", "The hyperfine field rests on the calculated magnetic order, leaves out its orbital and dipolar parts, and isn't given as a value. At Sb in Pd₂MnSb it was 15% too large (Phys. Rev. C 13, OSTI 7362589).", "The isomer shift is against InSb, from the density at the nucleus by a straight line that is fitted to the measured shifts of 16 sites. In our tests that line put InSb itself at +0.47 mm/s, and not at zero. How well it ranks similar crystals hasn't been tested.", "Spin–orbit coupling is left out, which can move the gradients at and beside Sb. In our tests it moved some heavy elements' by next to nothing, and Bi's in Bi₂Se₃ by over half.", "The gradients are those of the magnetic state, whose order, uneven filling of the orbitals or slight distortion can give a site a gradient or an asymmetry that the structure's symmetry forbids.", "The remaining notes are on the crystal's structure and ground state.", "r²SCAN+U can choose the wrong magnetic order, or give one to a crystal that really has none."], "caution": "The crystal's structure or ground state is in some doubt; see the notes after the results.", "values": {"sites": {"Sb1": {"isomer_shift_mm_per_s": 9.8, "quadrupole_coupling_mm_per_s": -0.39, "Vzz_1e21_V_per_m2": 0.89, "asymmetry": 0.04, "Vzz_axis": "along c", "contact_hyperfine_field_T": null}, "Sb2": {"isomer_shift_mm_per_s": 9.43, "quadrupole_coupling_mm_per_s": 0.38, "Vzz_1e21_V_per_m2": -0.87, "asymmetry": 0.0, "Vzz_axis": "along c", "contact_hyperfine_field_T": null}, "Sb3": {"isomer_shift_mm_per_s": -2.63, "quadrupole_coupling_mm_per_s": 0.86, "Vzz_1e21_V_per_m2": -1.97, "asymmetry": 0.0, "Vzz_axis": "along c", "contact_hyperfine_field_T": null}}, "mean_isomer_shift_mm_per_s": 5.53}, "structure": {"cell": {"a": 8.339, "c": 22.814}, "sites": [["Ti", "3a", 0, 0, -0.0005], ["Sb", "3a", 0, 0, 0.2038], ["Sb", "3a", 0, 0, 0.5068], ["Sb", "3a", 0, 0, 0.7146], ["P", "9b", 0.0007, 0.7108, 0.6053], ["P", "9b", 0.0073, 0.2917, 0.1067], ["O", "9b", 0.0193, 0.8258, 0.9489], ["O", "9b", 0.0161, 0.2001, 0.0503], ["O", "9b", 0.0731, 0.8562, 0.2526], ["O", "9b", 0.0838, 0.8622, 0.5567], ["O", "9b", 0.1531, 0.7054, 0.3282], ["O", "9b", 0.1598, 0.4484, 0.4363], ["O", "9b", 0.1887, 0.4448, 0.8229], ["O", "9b", 0.2067, 0.4445, 0.1238]], "relaxed_in": "r²SCAN+U (U = 1.4 eV on Ti)", "starting_structure": "a calculated one from the Alexandria database"}, "ground_state": {"method": "r²SCAN+U", "program": "dft", "energy_above_hull_meV_per_atom": 20, "magnetic_order": "antiferromagnetic", "kind_of_order_is_decided_in_this_method": false}, "notes_on_the_results": {"notes": ["At Sb1 the calculation gives a contact hyperfine field of size 7.1 T.", "At Sb2 the calculation gives a contact hyperfine field of size 0.4 T.", "At Sb3 the calculation gives a contact hyperfine field of size 967.1 T.", "By Löwdin's projections, Sb1's valence shell holds 0.91 s and 1.65 p electrons, of which the p orbital along the axis of Vzz holds 0.55 electrons, and the two across it 0.55 each on average; Sb2's valence shell holds 0.93 s and 1.65 p electrons, of which the p orbital along the axis of Vzz holds 0.55 electrons, and the two across it 0.55 each on average; Sb3's valence shell holds 1.42 s and 1.55 p electrons, of which the p orbital along the axis of Vzz holds 0.52 electrons, and the two across it 0.51 each on average. These counts move charge from anions to cations, so they compare only between sites with like neighbours, and to about 0.03 electron. In our tests an imbalance of under 0.2 electron followed the gradient poorly. In a few test crystals an s electron was worth about −19 mm/s of shift, and a p electron +1.", "The remaining notes are on the crystal's structure and ground state.", "Started from a learned potential's guess instead, DFT relaxes the crystal into another form, with space group R3 and 13.22 Å³ per atom, which is 4 meV per atom lower.", "Where a spin is spread over several atoms, as here, the gap in r²SCAN+U was mostly from a tenth to nearly all of HSE06's in our tests."]}, "run_times": {"this_property": ["r²SCAN single point, 2 runs (68 atoms, spin-polarised): 39 s (12 k-points) and 2.3 min (48 k-points) on 16 vCPUs (AMD EPYC).", "r²SCAN single point with electric field gradients (68 atoms, 48 k-points, spin-polarised): 6.1 min on 16 vCPUs (AMD EPYC).", "r²SCAN single point (68 atoms, 48 k-points, spin-polarised): 8.7 min on 16 vCPUs (AMD EPYC).", "Together these used 4.7 vCPU-hours."]}}